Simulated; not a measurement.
{"property": "formation energy of a set of charged defects, by several methods", "host": "LiF", "host_structure": "rock-salt", "defect": "Schottky pair", "definition": "The energy to make a vacancy of Li and one of F, whose ions go to extend the crystal, with the defects far apart and fully charged.", "in_every_method": "The structures are r²SCAN's, in fixed supercells on the host's r²SCAN lattice, and the other methods' values are at those. A method shares the doubts of those that it builds on. There is no zero-point, thermal or spin–orbit term, and the two functionals have no added dispersion term. The supercells have no spin polarisation.", "check_against_measurements": "The measured energies were of five alkali halides and three fluorite-type fluorides, and are themselves unsure by 0.1 to 0.3 eV. None was of doubly charged defects, for which the error from the cell's size is likely to be several times as large.", "methods": [{"method": "r²SCAN", "program": "dft", "how": "Plane-wave PAW DFT at 520 eV, in 216 sites. The structures were relaxed with Γ alone, and the value is from single points with one mean-value k-point. It includes 0.40 eV for the periodic images, as point charges in r²SCAN's static permittivity of 8.5.", "known_error": "It missed 8 measured pair energies of halides by 0.20 eV on average (at worst 0.31 too low).", "formation_energy_eV": 2.33}, {"method": "HSE06", "program": "dft", "how": "r²SCAN's value, plus the change from r²SCAN to HSE06 in self-consistent single points, in 64 sites at 520 eV with one mean-value k-point.", "known_error": "It missed 8 measured pair energies of halides by 0.32 eV on average (at worst 0.52 too low).", "formation_energy_eV": 2.1}, {"method": "RPA+ on r²SCAN's orbitals", "program": "dft", "how": "r²SCAN's value, plus the change from r²SCAN to exact exchange with random-phase correlation and a local short-range correction, evaluated once on r²SCAN's orbitals. That is for the whole cell of 64 sites at 500 eV, without the cores' correlation, at the one k-point (½, ½, 0).", "known_error": "It missed 8 measured pair energies of halides by 0.12 eV on average (at worst 0.31 too high).", "formation_energy_eV": 2.33, "each_run_with_its_scf": ["2.8 minutes on 32 vCPUs, with 13 GiB", "4.5 minutes on 32 vCPUs, with 13 GiB", "3.6 minutes on 32 vCPUs, with 13 GiB"]}, {"method": "RPA+ on HSE06's orbitals", "program": "dft", "how": "HSE06's value, plus the change from HSE06 to exact exchange with random-phase correlation and a local short-range correction, evaluated once on HSE06's orbitals. That is for the whole cell of 64 sites at 500 eV, without the cores' correlation, at the one k-point (½, ½, 0).", "known_error": "It missed 8 measured pair energies of halides by 0.12 eV on average (at worst 0.31 too high).", "formation_energy_eV": 2.32, "each_run_with_its_scf": ["8.6 minutes on 32 vCPUs, with 14 GiB", "8.1 minutes on 32 vCPUs, with 14 GiB", "10.4 minutes on 32 vCPUs, with 14 GiB"]}, {"method": "CCSD(T) embedded in RPA+", "program": "dft", "how": "The value in RPA+ on HSE06's orbitals, plus the change when coupled cluster with singles, doubles and perturbative triples replaces it for 50 electrons on and around 1 Li and 6 F, and in turn for 20 electrons on and around 1 F and 6 Li in the perfect crystal, and for the same region with its defect, in the same cell and at the same k-point. It keeps about 8 to 11 virtual natural orbitals for each occupied one, with an MP2 correction for more. The rest of the crystal stays in RPA+. The change for the ions that go to extend the crystal is from its whole cubic cell at (½, ½, ½).", "known_error": "It missed 8 measured pair energies of halides by 0.26 eV on average (at worst 0.57 too low). That is further than RPA+ or r²SCAN, partly from its few virtual orbitals: 18 for each occupied one raised NaCl's by 0.27 eV, though 20 hardly moved LiF's.", "doubts": ["Some of these results are doubtful; see the notes after them."], "formation_energy_eV": 2.35, "each_run_with_its_scf_and_rpa": ["55.7 minutes on 32 vCPUs, with 32 GiB", "24.1 minutes on 32 vCPUs, with 30 GiB", "11.2 minutes on 32 vCPUs, with 14 GiB", "9.7 minutes on 32 vCPUs, with 14 GiB", "0.3 minutes on 32 vCPUs, with 1 GiB", "2.5 minutes on 32 vCPUs, with 9 GiB"], "notes_on_the_results": {"doubts": ["The program warned of coarse_exchange_mesh, as given below."]}}], "warnings_in_those_runs": {"correlation_precision": "With these settings, the correlated method runs partly below double precision.", "coarse_exchange_mesh": "The k-mesh's supercell is only 4.0 Å across, which is too little for exact exchange."}, "structures": {"about": "r²SCAN's places in the smaller cell, in Å, of the atoms near the change, in the perfect crystal and then with each defect. A star marks CCSD(T)'s region.", "unit_cell_ang": [[3.989, 0.0, 0.0], [0.0, 3.989, 0.0], [0.0, 0.0, 3.989]], "supercell_ang": [[7.979, 0.0, 0.0], [0.0, 7.979, 0.0], [0.0, 0.0, 7.979]], "atoms": [["Li* 0.00 0.00 0.00 → absent", "F* 1.99 0.00 0.00 → 2.10 0.00 0.00", "F* 0.00 0.00 1.99 → 0.00 0.00 2.10", "F* 0.00 1.99 0.00 → 0.00 2.10 0.00", "F* 0.00 0.00 -1.99 → 0.00 0.00 -2.10", "F* 0.00 -1.99 0.00 → 0.00 -2.10 0.00", "F* -1.99 0.00 0.00 → -2.10 0.00 0.00", "Li 1.99 0.00 1.99 → 1.93 0.00 1.93", "Li 0.00 -1.99 1.99 → 0.00 -1.93 1.93", "Li 1.99 -1.99 0.00 → 1.93 -1.93 0.00", "Li -1.99 0.00 1.99 → -1.94 0.00 1.93", "Li 0.00 1.99 1.99 → 0.00 1.94 1.93", "Li -1.99 -1.99 0.00 → -1.93 -1.93 0.00", "Li 1.99 1.99 0.00 → 1.93 1.94 0.00", "Li 0.00 -1.99 -1.99 → 0.00 -1.93 -1.94", "Li 1.99 0.00 -1.99 → 1.93 0.00 -1.94", "Li -1.99 1.99 0.00 → -1.94 1.94 0.00", "Li -1.99 0.00 -1.99 → -1.93 0.00 -1.94", "Li 0.00 1.99 -1.99 → 0.00 1.94 -1.94"], ["F* 0.00 0.00 0.00 → absent", "Li* -1.99 0.00 0.00 → -2.18 0.00 0.00", "Li* 0.00 0.00 1.99 → 0.00 0.00 2.17", "Li* 0.00 1.99 0.00 → 0.00 2.18 0.00", "Li* 0.00 0.00 -1.99 → 0.00 0.00 -2.18", "Li* 0.00 -1.99 0.00 → 0.00 -2.18 0.00", "Li* 1.99 0.00 0.00 → 2.18 0.00 0.00", "F -1.99 0.00 1.99 → -1.95 0.00 1.94", "F 0.00 -1.99 1.99 → 0.00 -1.95 1.94", "F 0.00 1.99 1.99 → 0.00 1.95 1.94", "F 1.99 0.00 1.99 → 1.95 0.00 1.94", "F -1.99 -1.99 0.00 → -1.95 -1.95 0.00", "F 1.99 -1.99 0.00 → 1.95 -1.95 0.00", "F -1.99 1.99 0.00 → -1.95 1.95 0.00", "F 0.00 -1.99 -1.99 → 0.00 -1.95 -1.95", "F 1.99 1.99 0.00 → 1.95 1.95 0.00", "F -1.99 0.00 -1.99 → -1.95 0.00 -1.95", "F 1.99 0.00 -1.99 → 1.95 0.00 -1.95", "F 0.00 1.99 -1.99 → 0.00 1.95 -1.95"]]}, "run_times": ["r²SCAN relaxation of the crystal, in the DFT code (8 atoms): 9 s on 16 vCPUs (AMD EPYC).", "r²SCAN relaxation, in the DFT code, 4 runs (63 to 215 atoms): 7 to 19 s each on 16 vCPUs (AMD EPYC).", "r²SCAN single point, in the DFT code, 6 runs (63 to 216 atoms): 6 to 35 s each on 16 vCPUs (AMD EPYC, Intel Xeon).", "HSE06 single point, in the DFT code, 3 runs (63 to 64 atoms): 14 to 20 s each on 16 vCPUs (AMD EPYC).", "RPA+ single point, in the DFT code, 7 runs (8 to 64 atoms): 19 to 631 s each on 32 vCPUs (Intel Xeon).", "CCSD(T) within RPA+ single point, in the DFT code, 5 runs (8 to 64 atoms): 151 to 3,347 s each on 32 vCPUs (Intel Xeon)."]}